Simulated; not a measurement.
{"formula": "Ni9Zn2Al", "space_group": "P4/mmm", "property": "magnetocrystalline anisotropy and orbital moments", "method": {"name": "r²SCAN with spin–orbit coupling, in the projected form, by second variation, summed by tetrahedra, without the spins' canting", "program": "dft", "known_error": "On 20 ferromagnetic metals in our tests, given their measured structures and orders, it had the measured easy direction for 16 and the anisotropy constant within a factor of two for 10, but another order can reverse its sign. r²SCAN has no unique form for spins that can tilt. On 60 random magnets with small cells, in the DFT code but with smearing, older PAW data and coarser k-meshes, the spin–orbit part in its multicollinear form, which we trust less, differed from the projected form's by a median of 21%, and had the other sign for 6."}, "notes": ["The anisotropy is for 0 K, and includes the dipolar energy. We haven't tested the orbital moments against measurements.", "An element's sites are numbered as they come in the structure.", "The remaining notes are on the crystal's structure and ground state.", "r²SCAN can give a metal moments that are too large, or that the real one lacks, and can choose the wrong order."], "caution": "Some of these results are doubtful; see the notes after them.", "structure": {"cell": {"a": 3.53, "c": 10.598}, "sites": [["Ni", "1a", 0, 0, 0], ["Ni", "2e", 0, 0.5, 0.5], ["Ni", "2g", 0, 0, 0.3329], ["Ni", "4i", 0, 0.5, 0.1659], ["Zn", "2h", 0.5, 0.5, 0.3335], ["Al", "1c", 0.5, 0.5, 0]], "relaxed_in": "r²SCAN", "starting_structure": "a calculated one from the Alexandria database"}, "values": {"anisotropy_constant_MJ_per_m3": -0.015, "anisotropy_energy_meV_per_magnetic_atom": -0.0013, "easy_plane_at_right_angles_to": "c", "direction_is_clear_of_the_k_point_error": false, "spin_magnetisation_T": 0.34, "orbital_moments_μB": {"spins along c": {"Ni1": 0.023, "Ni2": 0.033, "Ni3": 0.041, "Ni4": 0.026}, "spins along a": {"Ni1": 0.023, "Ni2": 0.039, "Ni3": 0.032, "Ni4": 0.028}}}, "ground_state": {"method": "r²SCAN", "program": "dft", "energy_above_hull_meV_per_atom": 16, "magnetic_order": "ferromagnetic"}, "notes_on_the_results": {"notes": ["Spin–orbit coupling is added to the collinear state by second variation. In r²SCAN the spin moments within atomic spheres are Ni1 0.42, Ni2 0.54, Ni3 0.53, Ni4 0.46, Al −0.03 μB.", "The spins come out lying in the plane at right angles to c. Along c they cost 0.0013 meV per magnetic atom more, so K = −0.0147 MJ/m³, to within about 0.0372 from the k-points and how they are summed. K is too near its error, so which direction is easier isn't settled.", "In meV per magnetic atom, the energy along a less that along c is made of −0.0042 from spin–orbit coupling in second variation with smearing, +0.0029 from removing the smearing and +0.0000 from the dipolar fields between the atoms (without a sample's shape). Half the change in each element's spin–orbit energy is Ni −0.0043, Zn +0.0001, Al +0.0000. That splits what two elements cause together equally between them, and would add up to the first part if second order were exact. The shares leave out what removing the smearing adds, so they are at best a rough guide to which element causes the anisotropy.", "Orbital moments are means over a site's atoms, projected on orthogonalised (Löwdin) atomic orbitals, in second variation, and positive where parallel to the atom's spin.", "The anisotropy field 2|K|/M would be 0.109 T, but no field, magnetic hardness or energy product is given as a value, since K's sign isn't settled.", "The dipolar part is summed over the spin density of the run without spin–orbit coupling. It leaves out each atom's field on itself, taking an atom to be all the points that lie nearest to it.", "In its projected form, r²SCAN sees the spin density only along the direction that is being tested, so a tilt of the spins away from that direction has no exchange field. Symmetry lets the spins cant when they lie along some of these directions. The projected form leaves out the energy of that canting, which can exceed the whole anisotropy, and reverse its sign.", "The finest k-mesh has 2,304 points. The directions' energies are summed on it by tetrahedra, which have no smearing but converge more slowly with the k-mesh. The density, the spin and orbital moments and the elements' shares have a Gaussian smearing of 0.1 eV. The PAW data and the cutoff, of 528 eV, are the defaults of the DFT code."]}, "run_times": {"this_property": ["r²SCAN single point (12 atoms, 288 k-points, spin-polarised): 63 s on 4 vCPUs (Intel Xeon).", "NumPy and SciPy, dipolar sum over the spin density: 12 s on 4 vCPUs (Intel Xeon).", "r²SCAN single point with force-theorem magnetic anisotropy, continued from the converged state (12 atoms, 288 k-points, 2,304-point k-mesh for the non-self-consistent bands, spin-polarised): 8.2 min on 4 vCPUs (Intel Xeon).", "Together these used 38 vCPU-minutes."]}}